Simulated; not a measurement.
{"formula": "BaB2O4", "space_group": "Imma", "property": "Bader charges", "method": {"name": "r²SCAN, with Bader's analysis of the density", "program": "our DFT code", "known_error": "In our tests on over 100 crystals, our DFT code's and VASP's mean charges of an element differed by 0.01 e in the median, and by about 0.3 e at most, in perchlorates, where our DFT code's match a calculation with all the electrons."}, "notes": ["A Bader charge is not an oxidation state: in a salt it's usually smaller, and in an alloy it also counts how the atoms share the space.", "Our own script averages the atoms' charges, and gives any maximum of the density on a bond between two like atoms of a non-metal or metalloid to those atoms.", "The remaining notes are on the crystal's structure and ground state.", "The gap in r²SCAN is typically 20 to 30% too narrow, by our tests."], "structure": {"cell": {"a": 4.722, "b": 10.159, "c": 6.506}, "sites": [["Ba", "4e", 0, 0.25, 0.0349], ["B", "8h", 0, 0.0435, 0.642], ["O", "8g", 0.25, 0.5909, 0.25], ["O", "8h", 0, 0.096, 0.4192]], "relaxed_in": "r²SCAN", "starting_structure": "a calculated one from the Open Quantum Materials Database"}, "values": {"mean_charges_e": {"Ba": 1.65, "B": 2.43, "O": -1.63}, "mean_basin_volumes_Å3": {"Ba": 22.5, "B": 1.2, "O": 13.3}}, "ground_state": {"method": "r²SCAN", "program": "our DFT code", "energy_above_hull_meV_per_atom": 35, "magnetic_order": "none"}, "notes_on_the_results": {"notes": ["The remaining notes are on the crystal's structure and ground state.", "The crystal's relaxation began in space group C2/c with 14 atoms in the primitive cell, and ended within 0.03 Å of the higher symmetry of space group Imma.", "The crystal lies 35 meV per atom above another structure of this formula, one from our own calculations in space group P2_1/c.", "Another structure of this formula, a measured one (COD 2015570) in space group R3c, lies 26 meV per atom below the crystal."]}, "run_times": {"this_property": ["Our DFT code, r²SCAN single point with Bader charges (14 atoms, 256 k-points): 33 s on 4 vCPUs (AMD EPYC)."]}}